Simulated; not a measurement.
{"formula": "CaTiO3", "space_group": "I4/mcm", "property": "orbital make-up of the electronic states", "method": {"name": "r²SCAN, with Löwdin's projections of the states", "program": "our DFT code", "known_error": "In our tests on 61 crystals, our DFT code and VASP agreed within 0.05 eV on a centre and 1 point on a share nine times in ten, but another choice of orbitals often changes a share by 10 to 60% of itself, and typically moves a centre by 0.1 eV, or by 0.3 for an early metal's d and 0.7 for a metal's p."}, "notes": ["Our DFT code projects the states on free atoms' orbitals, made orthogonal by Löwdin's method, and our own script averages over energy, so counts and shares are approximate.", "A shell's centre is the mean energy of the middle 80% of its filled states, over all its element's atoms, and its marks are the means around their 10% and 90% points. Its count includes its share of the bonds, so a formally empty shell has one too.", "What a shell has below the lowest energy that is counted, as in the 2s bands of N, O and F, is left out, so its count can be short.", "Energies are from the valence-band top, and states are counted down to −12 eV. A shell may have gaps between its marks, so its centre is a mean and needn't be a level. Weight in a distant band can pull a mark far out, and the centre too.", "The shares of the highest filled and the lowest empty state are means over any states that are degenerate with them. Those within 0.3 eV can differ, since a flatter band nearby can outweigh that state.", "The rest of the states lies in shells that aren't named, such as most elements' outer s, or in no orbital, as between the atoms. Most metals' empty p shells aren't projected on, so their neighbours' counts and shares take in part of that weight.", "The empty d shell of Ca is projected on for the shares, and not for the counts.", "The d shell of Ca is wide enough to take in part of the neighbours' states, so its weight in the filled states can be too high.", "The remaining notes are on the crystal's structure and ground state.", "The gap in r²SCAN is typically 20 to 30% too narrow, by our tests."], "values": {"filled_shells": {"Ti 3d": {"electrons_per_atom": 2.0, "centre_eV": -3.23, "lower_mark_eV": -4.2, "upper_mark_eV": -1.4}, "O 2p": {"electrons_per_atom": 5.1, "centre_eV": -2.14, "lower_mark_eV": -4.0, "upper_mark_eV": -0.4}}, "shares_within_0.3_eV_of_the_valence_band_top_percent": {"O 2p": 95, "Ca 3d": 3, "Ti 3d": 1, "the rest": 1}, "shares_within_0.3_eV_of_the_conduction_band_bottom_percent": {"Ti 3d": 93, "O 2p": 4, "Ca 3d": 2}, "shares_of_the_highest_filled_state_percent": {"O 2p": 96, "Ca 3d": 3, "the rest": 1}, "shares_of_the_lowest_empty_state_percent": {"Ti 3d": 92, "O 2p": 5, "Ca 3d": 2}}, "structure": {"cell": {"a": 5.362, "c": 7.778}, "sites": [["Ca", "4b", 0, 0.5, 0.25], ["Ti", "4c", 0, 0, 0], ["O", "4a", 0, 0, 0.25], ["O", "8h", 0.1914, 0.6914, 0]], "relaxed_in": "r²SCAN", "starting_structure": "a calculated one from the Materials Project"}, "ground_state": {"method": "r²SCAN", "program": "our DFT code", "energy_above_hull_meV_per_atom": 18, "magnetic_order": "none"}, "notes_on_the_results": {"notes": ["The remaining notes are on the crystal's structure and ground state.", "The crystal lies 18 meV per atom above another structure of this formula, a measured one (COD 1567488) in space group Pnma."]}, "run_times": {"this_property": ["Our DFT code, r²SCAN single point with density of states, 2 runs (10 atoms, 7×7×7 k-mesh, 14×14×14 k-mesh for the density of states): 8 to 9 s each on 16 vCPUs (AMD EPYC).", "Of these, the runs added for the analysis of the shells used 2.4 vCPU-minutes.", "Of these, the runs added for the analysis of the band edges used 2.1 vCPU-minutes."]}}